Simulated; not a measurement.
{"title": "H₂O replacing CH₃ on (*Si)₃Si(CH₃), on Si(111), with one CH₃ on each top Si atom", "sort": "exchange of an end group", "process": "chemical etching, by neutral molecules or atoms in a vacuum, with no ions, light or solvent", "equation": "(*Si)₃Si(CH₃) + H₂O(g) → (*Si)₃Si(OH) + CH₄(g)", "notation": "A star marks an atom that is bound to the rest of the solid, a dot a dangling bond, and (g) one molecule or atom in the gas.", "surface": "Si(111), with one CH₃ on each top Si atom.", "molecules": ["H₂O, water"], "series": [{"series": "A molecule breaks one of a surface atom's bonds (the proton's relay: none; the surface: Si(111), with one CH₃ on each top Si atom; the site: 1; the bond: to CH₃; the atom's end groups: (CH₃); the atom's bonds to the solid: 3)", "what_changes": "the etchant", "here": "H₂O"}, {"series": "A molecule breaks one of a surface atom's bonds (the etchant: H₂O; the surface: Si(111), with one CH₃ on each top Si atom; the site: 1; the bond: to CH₃; the atom's end groups: (CH₃); the atom's bonds to the solid: 3)", "what_changes": "the proton's relay", "here": "none"}, {"series": "A molecule breaks one of a surface atom's bonds (the etchant: H₂O; the proton's relay: none; the atom's end groups: (CH₃); the atom's bonds to the solid: 3; the kind of bond: an end group's)", "what_changes": "the surface and its site", "here": "Si(111), with one CH₃ on each top Si atom; site 1; (*Si)₃Si(CH₃); bond to CH₃"}], "method": {"slab": "The slab was cut from the bulk crystal, with 3 bilayers and an H-capped back. The lowest bilayer and its H are held. For this record DFT relaxed all but the 27 held atoms of the slab's 99 (Si₅₄C₉H₃₆), in a periodic cell of 11.53 by 11.53 Å at 120° (1.15 nm²) that is 27.5 Å high.", "dft": "Plane-wave PAW DFT, with a cutoff of 540 eV (around which the plane waves fade out), a 2×2 mesh of k-points shifted from Γ by 0.5 and 0.5 of a step, Gaussian smearing of 0.01 eV and a dipole correction. Each gas is one molecule in a box, at the same cutoff. Structures were converged on r²SCAN+rVV10's own forces, to 0.03 eV/Å unless a doubt says otherwise, by our optimiser, in which a learned potential only chooses the next point. Each energy is then a single point with a search for lower electronic states, magnetic ones included. The values in HSE06-D3(BJ), rev-vdW-DF2, RPBE and ωB97M-V are such single points on r²SCAN+rVV10's structures, and not those methods' own minima or saddles. RPBE has no dispersion term, so can put a state that dispersion binds, as it does a large adsorbed molecule, far too high.", "search": "Paths were searched with the potential PET-MAD (PET-MAD-S 1.6, learned from r²SCAN without spin), with D3(BJ) added. From 1 choice of reacting atoms it relaxed 106 poses with the bonds half made, tried to climb from 12 of them to saddles, and drove the bonds from 10 other starts, and found 18 paths, repeats included. 5 of the lowest paths were then tried in DFT. The record gives one that runs downhill from the gas if there is one, and otherwise the lowest, preferring those without side reactions. Each saddle has a negative curvature in DFT, and was followed down on both sides. A lower path, or another reaction altogether, may exist. Any barrier between the gas and the path's start wasn't searched for in DFT. Beside those counts, a second search from 31 new starts, with another learned potential, offered DFT two further paths. The path that is given came from it. The lowest product was also sought by a second search, from new starts.", "zero_point_terms": "They are harmonic, from the vibrations of 12 atoms at and around the reacting bonds, with all the others held.", "warnings": "The optimiser's points go through the program's interface for dynamics, which can warn of a trajectory's energy whenever the search jumps to an unrelated structure. A real change of electronic state at a given structure shows against its single point, and is then listed as a doubt."}, "known_errors": ["Where 17 saddles from the same search were set against experiments, mostly for small molecules on silicon and metals, r²SCAN+rVV10's energy from the gas was off by 0.38 eV on average (70% of their mean size), and too low in 16. Against seven measured activation energies of eliminations from silanes, halodisilanes and germanes in the gas, r²SCAN+rVV10 with zero-point terms was off by 0.18 eV on average (8%), and missed our mark on the changes between like reactions (0.28 eV off, or about 100% of their mean size). On those molecules ωB97M-V (7%) and CCSD(T) (5%) met our marks. The highest step of one atom's removal didn't predict the measured activation energies of eight whole etches of Si and SiO₂, and missed our mark. Three of those, all by halogens or their atoms, had a stage for which no path to a stable product was found, and the other five were off by 0.8 eV on average (about 80%).", "In a random 44 steps with a whole barrier, a harder search from another seed moved that by a mean 0.04 eV (3%), and lowered no highest saddle by over 0.05 eV, but in two it found only a barrier 0.3 or 0.5 eV (5 or 48%) higher. Of eight with a partial or stray path, it lowered one by 1.05 eV (75% of those barriers' mean). Of 11 with no barrier, it gave a saddle in one. ", "Energies are electronic ones, extrapolated to no smearing, with no zero-point, thermal or entropy terms and no spin–orbit coupling. They hold for this slab and coverage, and the slab's size wasn't varied for this case."], "reacting_bonds": {"mechanism_searched": "The reacting Si atom gains OH, and the C atom from which it parts gains H.", "site_and_mechanism": "directly", "bonds_to_form": ["Si46–O100", "C64–H101"], "bonds_to_break": ["O100–H101", "Si46–C64"]}, "outcome": "One saddle was found on the path.", "values": [{"quantity": "barrier", "definition": "The energy of the saddle less that of the path's start.", "eV": {"r²SCAN+rVV10": 2.71, "HSE06-D3(BJ)": 2.85, "rev-vdW-DF2": 2.61, "RPBE": 3.22, "ωB97M-V": 2.85}, "agreement": "The slab's 4 methods with dispersion span 0.24 eV, or 9% of r²SCAN+rVV10's value.", "zero_point_term_to_add_eV": {"r²SCAN+rVV10": -0.07}}, {"quantity": "saddle's energy from the gas", "definition": "The energy of the saddle less that of the reactants apart. It's negative where the saddle lies below the gas's level.", "eV": {"r²SCAN+rVV10": 2.59, "HSE06-D3(BJ)": 2.75, "rev-vdW-DF2": 2.51, "RPBE": 3.27, "ωB97M-V": 2.74}, "agreement": "The slab's 4 methods with dispersion agree on the sign, and span 0.24 eV, or 9% of r²SCAN+rVV10's value. RPBE, without dispersion, has the same sign as r²SCAN+rVV10.", "zero_point_term_to_add_eV": {"r²SCAN+rVV10": -0.04}}, {"quantity": "reverse barrier", "definition": "The energy of the saddle less that of the path's end.", "eV": {"r²SCAN+rVV10": 3.66, "HSE06-D3(BJ)": 3.69, "rev-vdW-DF2": 3.52, "RPBE": 4.25, "ωB97M-V": 3.73}, "agreement": "The slab's 4 methods with dispersion span 0.21 eV, or 6% of r²SCAN+rVV10's value.", "zero_point_term_to_add_eV": {"r²SCAN+rVV10": -0.08}}, {"quantity": "largest rise", "definition": "Each method's own largest rise from one state to a later one, between the reactants and the products, among the states that it calculated. In r²SCAN+rVV10 it's from the path's start to the saddle.", "eV": {"r²SCAN+rVV10": 2.71, "HSE06-D3(BJ)": 2.85, "rev-vdW-DF2": 2.61, "RPBE": 3.27, "ωB97M-V": 2.85}, "agreement": "The slab's 4 methods with dispersion span 0.24 eV, or 9% of r²SCAN+rVV10's value.", "zero_point_term_to_add_eV": {"r²SCAN+rVV10": -0.07}}, {"quantity": "adsorption energy", "definition": "The energy of the path's start less that of the reactants apart. It's negative where the gas binds, before it reacts. Only places near the reacting sites were searched.", "eV": {"r²SCAN+rVV10": -0.12, "HSE06-D3(BJ)": -0.1, "rev-vdW-DF2": -0.1, "RPBE": 0.05, "ωB97M-V": -0.11}, "agreement": "The slab's 4 methods with dispersion agree on the sign, and span 0.02 eV, or 17% of r²SCAN+rVV10's value. RPBE, without dispersion, has the opposite sign to r²SCAN+rVV10.", "zero_point_term_to_add_eV": {"r²SCAN+rVV10": 0.04}}, {"quantity": "reaction energy", "definition": "The energy of the products apart less that of the reactants apart. It's negative where the step releases energy. The surface after was relaxed from this path's end, and may not be in its lowest form.", "eV": {"r²SCAN+rVV10": -0.95, "HSE06-D3(BJ)": -0.81, "rev-vdW-DF2": -0.9, "RPBE": -1.04, "ωB97M-V": -0.85}, "agreement": "The slab's 4 methods with dispersion agree on the sign, and span 0.14 eV, or 15% of r²SCAN+rVV10's value. RPBE, without dispersion, has the same sign as r²SCAN+rVV10.", "zero_point_term_to_add_eV": {"r²SCAN+rVV10": 0.0}}, {"quantity": "reaction energy before anything leaves", "definition": "The energy of the path's end less that of the reactants apart.", "eV": {"r²SCAN+rVV10": -1.07, "HSE06-D3(BJ)": -0.94, "rev-vdW-DF2": -1.01, "RPBE": -0.98, "ωB97M-V": -0.99}, "agreement": "The slab's 4 methods with dispersion agree on the sign, and span 0.13 eV, or 12% of r²SCAN+rVV10's value. RPBE, without dispersion, has the same sign as r²SCAN+rVV10.", "zero_point_term_to_add_eV": {"r²SCAN+rVV10": 0.04}}, {"quantity": "desorption energy of what leaves", "definition": "The energy of the products apart less that of the path's end. It includes the surface's relaxation afterwards, and no barrier to it was searched for.", "eV": {"r²SCAN+rVV10": 0.13, "HSE06-D3(BJ)": 0.13, "rev-vdW-DF2": 0.12, "RPBE": -0.06, "ωB97M-V": 0.14}, "agreement": "The slab's 4 methods with dispersion agree on the sign, and span 0.02 eV, or 15% of r²SCAN+rVV10's value. RPBE, without dispersion, has the opposite sign to r²SCAN+rVV10.", "zero_point_term_to_add_eV": {"r²SCAN+rVV10": -0.04}}], "rate_constants": {"about": "log₁₀ of rates in s⁻¹ over one saddle at one site, by harmonic transition-state theory. Each takes its method's energies, and r²SCAN+rVV10's quantum vibrations of the atoms that the zero-point terms cover, with those under 50 cm⁻¹ raised to that. The spread is that of the methods with dispersion. It isn't the whole error, since tunnelling, other paths, anharmonic motion and the other atoms' entropy are left out. None is given where a barrier is too low for the theory, or from a molecule that the method binds by under 3kT. They haven't been checked against measurements, and aren't rates of growth or etching.", "tables": [{"of": "From the gas over the saddle. It's for a free site and an ideal gas at 1 Torr, and holds while adsorbed molecules mostly desorb again. None is given where they would mostly fill the site.", "rates": [{"celsius": 25, "log10_per_second": {"r²SCAN+rVV10": -40.7, "HSE06-D3(BJ)": -43.4, "rev-vdW-DF2": -39.4, "RPBE": -52.3, "ωB97M-V": -43.3}, "spread_in_decades": 4.0}, {"celsius": 250, "log10_per_second": {"r²SCAN+rVV10": -22.3, "HSE06-D3(BJ)": -23.9, "rev-vdW-DF2": -21.6, "RPBE": -28.9, "ωB97M-V": -23.8}, "spread_in_decades": 2.3}, {"celsius": 600, "log10_per_second": {"r²SCAN+rVV10": -12.4, "HSE06-D3(BJ)": -13.3, "rev-vdW-DF2": -11.9, "RPBE": -16.3, "ωB97M-V": -13.2}, "spread_in_decades": 1.4}]}, {"of": "From the path's start over the saddle. The molecule can desorb instead, so this doesn't rank gases by how readily they react.", "rates": [{"celsius": 25, "log10_per_second": {"r²SCAN+rVV10": -34.1, "HSE06-D3(BJ)": null, "rev-vdW-DF2": null, "RPBE": null, "ωB97M-V": null}}]}, {"of": "Backwards from the path's end over the saddle. The molecule can desorb instead, so this doesn't rank gases by how readily they react.", "rates": [{"celsius": 25, "log10_per_second": {"r²SCAN+rVV10": -49.6, "HSE06-D3(BJ)": -50.0, "rev-vdW-DF2": null, "RPBE": null, "ωB97M-V": -50.7}}]}]}, "notes": ["A separate search over sites and conformers found no product of this equation alone that lies more than 0.05 eV below this path's."], "states": {"about": "All of these are r²SCAN+rVV10's, unless a key names another method. An atom's number is its place in the cell, and a bonded neighbour is any atom within about 1.3 times the sum of the covalent radii, which at a saddle can be a mere contact. Energies count from the surface before the step, with any arriving gas far away. An imaginary wavenumber is from DFT's curvature along a direction that the optimiser's model gave, so its size is a lower limit. Stiff vibrations are the harmonic ones above 1300 cm⁻¹, of the atoms around the reacting bonds alone. Bader's charges are left out where their basins were doubtful, and on a slab with covalent bonds between like atoms, where their signs can mislead. Löwdin's are on another scale, and are too positive by the electrons that their orbitals miss, as their mean shows. A slab's gap and edges are those of the whole thin slab at its k-points, surface states and underside included, so they aren't the material's own. Those points omit Γ, so they can overstate even the slab's gap, and serve only to compare states. Where a molecule has no bound empty level, its LUMO is a state of its box. The dipole is the whole cell's, and is positive where its positive end is on top.", "in_order": [{"state": "the surface before the step", "is": "a minimum", "lengths_Å": {"Si46–C64": 1.91}, "stiff_vibrations_per_cm": [1456, 1459, 3030, 3112, 3113], "bonded_neighbours_Å": {"Si46": "C64 1.91, Si37 2.36, Si45 2.36, Si43 2.36", "C64": "H66 1.09, H65 1.09, H67 1.09, Si46 1.91"}, "loewdin_charges_e": {"Si46": 0.34, "C64": -0.71, "mean of all atoms": 0.03}, "gap_eV": {"r²SCAN+rVV10": 1.38, "HSE06-D3(BJ)": 1.81}, "band_edges_from_the_vacuum_eV": {"r²SCAN+rVV10": {"highest_filled": -4.08, "lowest_empty": -2.7}, "HSE06-D3(BJ)": {"highest_filled": -4.34, "lowest_empty": -2.54}}, "dipole_e_Å": 0.59}, {"state": "the arriving gas", "is": "a molecule of H₂O", "lengths_Å": {"O100–H101": 0.96}, "stiff_vibrations_per_cm": [1642, 3811, 3913], "bonded_neighbours_Å": {"O100": "H101 0.96, H102 0.96", "H101": "O100 0.96"}, "loewdin_charges_e": {"O100": -0.73, "H101": 0.43, "mean of all atoms": 0.04}, "homo_lumo_gap_eV": {"r²SCAN+rVV10": 7.22, "HSE06-D3(BJ)": 7.97}}, {"state": "the path's start", "is": "a minimum", "energy_eV": -0.12, "lengths_Å": {"Si46–O100": 5.0, "C64–H101": 2.59, "O100–H101": 0.96, "Si46–C64": 1.91}, "stiff_vibrations_per_cm": [1457, 1464, 1629, 3023, 3106, 3115, 3789, 3900], "bonded_neighbours_Å": {"Si46": "C64 1.91, Si45 2.35, Si37 2.35, Si43 2.36", "C64": "H67 1.09, H66 1.09, H65 1.09, Si46 1.91", "O100": "H102 0.96, H101 0.96", "H101": "O100 0.96"}, "loewdin_charges_e": {"Si46": 0.34, "C64": -0.72, "O100": -0.73, "H101": 0.41, "mean of all atoms": 0.03}, "gap_eV": {"r²SCAN+rVV10": 1.38, "HSE06-D3(BJ)": 1.81}, "dipole_e_Å": 0.79}, {"state": "the saddle", "is": "a saddle", "energy_eV": 2.59, "lengths_Å": {"Si46–O100": 2.89, "C64–H101": 1.24, "O100–H101": 1.42, "Si46–C64": 2.26}, "angles_deg": {"H101–O100–Si46": 39, "C64–Si46–O100": 60, "O100–H101–C64": 161, "Si46–C64–H101": 62}, "imaginary_wavenumber_per_cm": 709, "stiff_vibrations_per_cm": [1440, 1485, 1703, 3014, 3099, 3159, 3803], "bonded_neighbours_Å": {"Si46": "C64 2.26, Si45 2.34, Si43 2.36, Si37 2.36", "C64": "H65 1.09, H66 1.09, H67 1.10, H101 1.24, Si46 2.26", "O100": "H102 0.96, Si50 1.90", "H101": "C64 1.24"}, "loewdin_charges_e": {"Si46": 0.35, "C64": -0.68, "O100": -0.74, "H101": 0.28, "mean of all atoms": 0.03}, "gap_eV": {"r²SCAN+rVV10": 1.23, "HSE06-D3(BJ)": 1.65}, "dipole_e_Å": 0.75, "other_bonds_since_the_reactants": "Si50–O100 formed"}, {"state": "the path's end", "is": "a minimum", "energy_eV": -1.07, "lengths_Å": {"Si46–O100": 1.68, "C64–H101": 1.09, "O100–H101": 2.68, "Si46–C64": 4.98}, "bonded_neighbours_Å": {"Si46": "O100 1.68, Si37 2.35, Si43 2.36, Si45 2.36", "C64": "H67 1.09, H66 1.09, H101 1.09, H65 1.09", "O100": "H102 0.96, Si46 1.68", "H101": "C64 1.09"}, "loewdin_charges_e": {"Si46": 0.59, "C64": -0.65, "O100": -0.74, "H101": 0.2, "mean of all atoms": 0.03}, "gap_eV": {"r²SCAN+rVV10": 1.37, "HSE06-D3(BJ)": 1.8}, "dipole_e_Å": 0.58}, {"state": "the surface after the step", "is": "a minimum", "lengths_Å": {"Si46–O100": 1.69}, "stiff_vibrations_per_cm": [3825], "bonded_neighbours_Å": {"Si46": "O100 1.69, Si37 2.35, Si43 2.36, Si45 2.36", "O100": "H102 0.96, Si46 1.69"}, "loewdin_charges_e": {"Si46": 0.59, "O100": -0.75, "mean of all atoms": 0.03}, "gap_eV": {"r²SCAN+rVV10": 1.37, "HSE06-D3(BJ)": 1.8}, "band_edges_from_the_vacuum_eV": {"r²SCAN+rVV10": {"highest_filled": -4.12, "lowest_empty": -2.76}, "HSE06-D3(BJ)": {"highest_filled": -4.4, "lowest_empty": -2.6}}, "dipole_e_Å": 0.56}, {"state": "the leaving gas", "is": "a molecule of CH₄", "lengths_Å": {"C64–H101": 1.09}, "bonded_neighbours_Å": {"C64": "H67 1.09, H101 1.09, H65 1.09, H66 1.09", "H101": "C64 1.09"}, "loewdin_charges_e": {"C64": -0.65, "H101": 0.21, "mean of all atoms": 0.04}, "homo_lumo_gap_eV": {"r²SCAN+rVV10": 9.74, "HSE06-D3(BJ)": 10.18}}]}, "structures": {"about": "Positions in Å of the reacting groups and the atoms that hold them, with the vacuum along +z. The minima and saddles are r²SCAN+rVV10's. The slab is periodic in its plane, so two bonded atoms may be printed a cell apart.", "the path's start": "Si37 5.77 5.55 13.76; Si43 1.92 5.55 13.76; Si45 3.84 2.21 13.76; Si46 3.84 4.43 14.54; Si50 5.76 7.77 14.56; C64 3.85 4.45 16.45; H65 2.83 4.36 16.83; H66 4.44 3.63 16.85; H67 4.27 5.40 16.80; O100 3.73 6.30 19.17; H101 3.68 5.40 18.85; H102 3.65 6.23 20.13", "the saddle": "Si37 5.82 5.58 13.77; Si43 1.88 5.58 13.78; Si45 3.81 2.13 13.72; Si46 3.85 4.39 14.30; Si50 5.59 7.65 14.91; C64 3.75 4.22 16.54; H65 2.70 4.27 16.81; H66 4.02 3.19 16.30; H67 4.36 4.45 17.42; O100 4.30 6.72 15.96; H101 4.06 5.32 16.06; H102 4.13 7.13 16.81", "the path's end": "Si37 5.78 5.56 13.75; Si43 1.92 5.55 13.75; Si45 3.85 2.22 13.76; Si46 3.86 4.46 14.52; Si50 5.77 7.76 14.56; C64 3.37 3.23 19.32; H65 2.46 3.74 19.00; H66 3.19 2.16 19.35; H67 3.63 3.59 20.32; O100 3.96 4.54 16.19; H101 4.18 3.45 18.63; H102 3.19 4.22 16.68"}, "run_times": ["search for the step's paths with the learned potential PET-MAD and D3(BJ) (102 atoms): 2,755 s on 16 vCPUs (AMD EPYC).", "starts for a second search with the learned potential PET-MAD and D3(BJ) (102 atoms): 359 s on 8 vCPUs (AMD EPYC).", "searches for saddles and their ends with a learned potential, and not DFT (102 atoms): 24 s on one shared H100.", "single points on a second search's paths with the learned potential PET-MAD and D3(BJ) (102 atoms): 116 s on 4 vCPUs (AMD EPYC).", "r²SCAN+rVV10 relaxation, with the learned potential PET-MAD choosing the steps, 8 runs (97 to 102 atoms): 36 to 165 s each on 16 vCPUs (AMD EPYC, AMD EPYC 9755, Intel Xeon).", "r²SCAN+rVV10 single point, with a search for lower electronic states, 11 runs (97 to 102 atoms): 68 to 190 s each on 16 vCPUs (AMD EPYC, Intel Xeon).", "r²SCAN+rVV10 relaxation of a molecule in the DFT code, with the learned potential PET-MAD choosing the steps, 3 runs (3 to 5 atoms): 9 to 31 s each on 8 vCPUs (AMD EPYC).", "r²SCAN+rVV10 single point of a molecule in the DFT code, with a search for lower electronic states, 3 runs (3 to 5 atoms): 13 to 27 s each on 8 vCPUs (AMD EPYC).", "r²SCAN+rVV10 search for saddles and their ends in the DFT code, with the learned potential PET-MAD choosing the steps (102 atoms): 781 s on 16 vCPUs (AMD EPYC).", "search for the lowest product with the learned potential PET-MAD and D3(BJ) (102 atoms): 335 s on 16 vCPUs (AMD EPYC).", "first guesses at the step's saddles with the learned potential PET-MAD and D3(BJ) (102 atoms): 469 s on 16 vCPUs (AMD EPYC).", "relaxations with a learned potential, and not DFT (97 atoms): 20 s on one shared H100.", "checks of the proposed structures with the learned potential PET-MAD and D3(BJ) (102 atoms): 32 s on 8 vCPUs (Intel Xeon).", "rev-vdW-DF2 single point of a molecule in the DFT code, with a search for lower electronic states, 2 runs (3 to 5 atoms): 9 to 29 s each on 8 vCPUs (AMD EPYC, Intel Xeon).", "RPBE single point of a molecule in the DFT code, with a search for lower electronic states, 2 runs (3 to 5 atoms): 6 s each on 8 vCPUs (AMD EPYC).", "HSE06-D3(BJ) single point of a molecule in the DFT code, with a search for lower electronic states, 2 runs (3 to 5 atoms): 11 to 33 s each on 8 vCPUs (AMD EPYC, Intel Xeon).", "ωB97M-V single point of a molecule in the DFT code, with a search for lower electronic states, 2 runs (3 to 5 atoms): 30 s each on 8 vCPUs (AMD EPYC).", "rev-vdW-DF2 single point, with a search for lower electronic states (99 atoms): 165 s on 16 vCPUs (Intel Xeon).", "RPBE single point, with a search for lower electronic states (99 atoms): 74 s on 16 vCPUs (Intel Xeon).", "HSE06-D3(BJ) single point, with a search for lower electronic states (99 atoms): 596 s on 16 vCPUs (Intel Xeon).", "ωB97M-V single point, with a search for lower electronic states (99 atoms): 1,376 s on 16 vCPUs (AMD EPYC).", "rev-vdW-DF2 single points on 4 structures in the DFT code, with a search for lower electronic states (102 atoms): 270 s on 16 vCPUs (Intel Xeon).", "RPBE single points on 4 structures in the DFT code, with a search for lower electronic states (102 atoms): 182 s on 16 vCPUs (AMD EPYC).", "HSE06-D3(BJ) single points on 4 structures in the DFT code, with a search for lower electronic states (102 atoms): 1,735 s on 16 vCPUs (Intel Xeon).", "ωB97M-V single points on 4 structures in the DFT code, with a search for lower electronic states (102 atoms): 8,790 s on 16 vCPUs (Intel Xeon).", "r²SCAN+rVV10 force constants by finite differences in the DFT code, 5 runs (97 to 102 atoms): 640 to 1,174 s each on 16 vCPUs (AMD EPYC 9755, Intel Xeon 6975P-C).", "r²SCAN+rVV10 force constants by finite differences in the DFT code, 2 runs (3 to 5 atoms): 32 to 150 s each on 8 vCPUs (AMD EPYC, Intel Xeon)."]}